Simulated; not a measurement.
{"formula": "H2O", "space_group": "Cmc2_1", "property": "lattice thermal conductivity", "of": {"temperature_K": 600}, "method": {"name": "the phonons' Boltzmann equation with three-phonon, four-phonon and isotope scattering, and wave-like tunnelling between branches, on forces from r²SCAN+rVV10", "program": "The DFT code, phono3py 4.13 and FourPhonon 1.3, with our own scripts for the force constants", "known_error": "In our tests near 300 K, some in PBEsol, crystals that were too anharmonic for this method or had imaginary modes came out at 0.3 to 4 times the measured value."}, "notes": ["An element's sites are numbered in the order in which the structure lists them.", "Wavevectors q are in the reciprocal axes of the conventional cell.", "The remaining notes are on the crystal's structure and ground state.", "In a crystal of molecules, the gap in r²SCAN+rVV10 was typically 35 to 45% narrower than by G₀W₀ in our tests."], "caution": "Some of these results are doubtful; see the notes after them.", "structure": {"cell": {"a": 4.372, "b": 7.642, "c": 7.105}, "sites": [["H", "4a", 0, 0.037, 0], ["H", "4a", 0, 0.1617, 0.179], ["H", "8b", 0.1812, 0.2354, 0.4629], ["O", "4a", 0, 0.1612, 0.0397], ["O", "4a", 0, 0.1706, 0.4169]], "relaxed_in": "r²SCAN+rVV10", "starting_structure": "a measured one, of the deuterated compound, from the Crystallography Open Database"}, "values": {"conductivity_W_per_m_K": null}, "ground_state": {"method": "r²SCAN+rVV10", "program": "dft", "energy_above_hull_meV_per_atom": 0, "magnetic_order": "none"}, "notes_on_the_results": {"notes": ["The conductivity isn't settled, since in displacements as large as thermal motion's at 600 K the cubic forces are 35.8% of the harmonic ones, and we trust force constants of the lattice at rest only up to 30%. The fitted force constants give no imaginary phonon.", "The calculation gives its phonons a mean width of 39.7% of their frequencies, counting none as over 100%, which is too wide for the method, whose limit is 8%. That width may be the method's error, since the crystal has stiff bonds, with phonons up to 3407 cm⁻¹, and where such bonds swing, as in a molecular ion, this method can overstate four-phonon scattering. Without four-phonon scattering, whose calculated rates are unsure once they are so high, the mean width would be 6.4%. Much of the heat would pass by tunnelling between modes, which this method overestimates in a crystal of weakly bound layers, chains or molecules. The solution itself came to 3.67 W/(m K), as a mean over directions. That and the figures below may be far off, and count as no values. In our tests, crystals that were too anharmonic mostly came out at 0.4 to 0.9 times their measured conductivities, but CuI at 4 times. The force constants were fitted to the forces in 118 randomly displaced supercells, with Born charges found by perturbation theory with r²SCAN.", "By direction, the solution came to 3.61 W/(m K) along a, 3.77 along b and 3.64 along c. The lowest isn't settled, since much of it is tunnelling between modes, which this method overestimates across weakly bound layers or chains. The middle principal value, 3.64, may be too high, since 87% of it is tunnelling between modes, which this method overestimates across weakly bound chains or molecules.", "The heat capacity is 2.52 MJ/(m³ K). In displacements as large as classical thermal motion's, the cubic forces are 36% of the harmonic ones. The strongest bonds set that figure, which says little of a loosely held atom. Over all the modes, most of which carry little heat, the phonons' widths are on average 39.7% of their frequencies, and would be 6.4% without four-phonon scattering. Four-phonon collisions make 71% of the scattering of those that carry the heat.", "Half of the heat is carried by phonons below 90 cm⁻¹, and nine tenths below 310, in a spectrum that reaches 3407 and whose widest gap runs from 1721 to 3087. Half is carried by free paths of over 0.78 nm, in modes that hold 5.0% of the heat capacity. Half is carried by phonons that are faster than 2.5 km/s, and half by those that live longer than 0.27 ps. These medians follow whichever modes still carry the heat, so more scattering can raise them.", "By frequency, in steps of 100 cm⁻¹ from zero, the shares of the heat are 55, 26, 8, 5, 0, 0 and 1%, with 5% above 700. By branch, counted from the lowest at each wavevector, the first 6 carry 13, 16, 13, 14, 18 and 9%, and the other 30 together 18%.", "These are the 8 modes with the largest shares of the heat on this mesh of 770 wavevectors, each with its number of equivalent wavevectors, its frequency, speed and lifetime, and their joint share: branch 3 at q = (0, 1/5, 0), ×2, 41 cm⁻¹, 4.7 km/s, 3.2 ps, 3.0%; branch 3 at q = (1/11, 0, 0), ×2, 33 cm⁻¹, 4.6 km/s, 3.2 ps, 2.2%; branch 1 at q = (1/11, 0, 0), ×2, 14 cm⁻¹, 2.0 km/s, 9.8 ps, 1.3%; branch 2 at q = (1/11, 0, 0), ×2, 16 cm⁻¹, 2.2 km/s, 7.2 ps, 1.1%; branch 2 at q = (1/11, 1/5, 1/7), ×8, 32 cm⁻¹, 2.3 km/s, 1.9 ps, 1.1%; branch 2 at q = (1/11, 0, 1/7), ×4, 27 cm⁻¹, 2.6 km/s, 2.8 ps, 1.0%; branch 2 at q = (0, 1/5, 0), ×2, 20 cm⁻¹, 2.3 km/s, 4.5 ps, 1.0%; branch 4 at q = (0, 1/5, 1/7), ×4, 53 cm⁻¹, 4.7 km/s, 0.70 ps, 1.0%. The modes nearest Γ also stand for the longer waves that the mesh misses, so their shares, and those of the lowest frequencies, depend on the mesh. The four-phonon rates are sampled at random, so the lifetime and share of a mode that is scattered mostly that way can be far off.", "It would be 59% higher without four-phonon scattering, the same with one isotope of each element, and the same by relaxation times, which treat every collision as resisting the flow. Tunnelling between modes gives 87% of it, or 3.2 W/(m K), which is left out of the shares of the heat above. In grains of 100 nm, whose walls scatter every phonon, it is 3.66 W/(m K), or 100% as much. That includes 3.2 W/(m K) of tunnelling, which was calculated again with the walls' scattering added to the modes' widths. Of the heat in those grains, tunnelling aside, half is carried below 92 cm⁻¹ and nine tenths below 314, and the lowest three branches carry 40%. Tunnelling isn't calculated again for the mean values without four-phonon scattering and with one isotope of each element, but is held at 3.2 W/(m K).", "By the fitted force constants, the lowest optical mode at Γ is 49 cm⁻¹, moving the atoms mostly along a, with 90% of its kinetic energy on O (47% on O1 and 43% on O2) and 10% on H; and the lowest mode of the waves that double the cell, at q = (0, 0, 1/2), is 39 cm⁻¹, moving the atoms mostly along a, with 90% of its kinetic energy on O (46% on O1 and 44% on O2) and 10% on H. Under 40 cm⁻¹ the fit can be off by tens of cm⁻¹, and can hide a weak instability. A mode can be low because its atoms are heavy, so these shares needn't show which atom is held most loosely.", "At 600 K its phonons are strongly damped. Heat then also shifts their frequencies, which is left out, and can change the value by a third or more. The widths and the four-phonon share may be too high, and the conductivity too low, since the crystal has stiff bonds, with phonons up to 3407 cm⁻¹, and where such bonds swing, as in a molecular ion, this method can overstate four-phonon scattering. Hydrogen's zero-point motion is large, and its effect on the force constants is left out. In our test, r²SCAN gave LiH 1.5 times its measured conductivity, and NaH 3 times a pressed pellet's.", "In its harmonic spectrum, by frozen waves, a mode at Γ or on the zone's boundary is too soft, beside the calculation's noise, to be sure of its frequency or that it's real.", "The remaining notes are on the crystal's structure and ground state.", "Its volume ends 8% smaller than in the measured structure from which it began. The calculation leaves out thermal and zero-point expansion."]}, "run_times": {"this_property": ["Drawing of randomly displaced supercells: 2 s on 4 vCPUs (AMD EPYC).", "r²SCAN+rVV10 single point, 84 runs: from 3 s (48 atoms, 2×2×2 k-mesh) to 12 s (60 atoms, 6 k-points) on 16 vCPUs (Intel Xeon), summing to 9.1 min.", "r²SCAN+rVV10 single point, 38 runs: from 6 s (36 atoms, 2×2×2 k-mesh) to 19 s (36 atoms, 12 k-points) on 4 vCPUs (Intel Xeon), summing to 7.8 min.", "r²SCAN DFPT permittivity and Born charges with their ground state (12 atoms, 108 k-points, further k-points of its own for the field's response): 8 s on 16 vCPUs (AMD EPYC).", "phono3py and FourPhonon, phonon Boltzmann transport with three-phonon scattering and randomly sampled four-phonon processes, after a fit of force constants to given forces (12 atoms, 770 three-phonon q-points): 3.1 min on 16 vCPUs (AMD EPYC).", "Together these used 3.8 vCPU-hours."]}}